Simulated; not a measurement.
{"step": "Co(acac)3* → Co(CH3C(O)CHC(CH2)O)(acac)2* + H*", "abbreviations": {"acac": "acetylacetonate, C5H7O2"}, "face": "CoAl(110)", "about": "Part of a network of reactions for the thermal atomic layer deposition of CoAl on itself. The slab was cut from the crystal at rev-vdW-DF2's lattice (a = 2.839 Å), and is 6.2 Å thick, with its lowest 50% of atoms held and Al and Co outermost. It's the face that NiAl and RhAl have lowest in rev-vdW-DF2, and its surface energy is 5% above that of CoAl's own lowest, (210), at the middle of the film's range of chemical potentials. In rev-vdW-DF2's tests of this slab with Cl, CO and an adatom, a finer k-mesh than the energies' moved an energy of adsorption by up to 0.02 eV (0.8%), a wider cell (where the site was the same) by 0.006 eV (0.3%), and more held layers by 0.04 eV (1.9%), where the percentages are of those energies' mean size. The clean slab has no moment in rev-vdW-DF2, but r²SCAN+rVV10 has a magnetic state that is 41 meV an atom lower, which isn't used.", "method": "Plane-wave PAW DFT in our DFT code. rev-vdW-DF2 made the structures and vibrations, from starts that learned potentials proposed, and r²SCAN+rVV10, optB88-vdW and RPBE are single points on those structures. optB88-vdW is close kin to rev-vdW-DF2, so their agreement shows little, and RPBE has no dispersion, so it binds large fragments too weakly. A star marks what is adsorbed. Each fragment is alone in its cell on a clean face, where a film that grows is crowded and rough. Energies are electronic, with no zero-point energy unless they say so. The slab is Al56Co56, with its lowest 56 atoms held, in a cell of 1.60 nm² by 27.5 Å, with a dipole correction. Its k-mesh is 2×2 shifted for structures and 2×2 shifted for energies, which are extrapolated from a Gaussian smearing of 0.2 eV. Each energy had a search for lower electronic states. rev-vdW-DF2's also tested for a magnet, and the other methods have spin only where it found one. Wavenumbers are with the slab held still, so by the reduced mass the stretch of a bond to one of its atoms is too low, by up to about half where that atom is much the lighter. Reactants and products are each at their lowest found, and apart, from runs that aren't among those timed here. For a metal complex that any cycle doses, a whole silane, H2, O2, O3 and N2O, that is only among the forms in which it lands from the gas. Free molecules and solids were relaxed in rev-vdW-DF2 too, in cells and meshes of their own, and each method has one cutoff for them and the slab. Atoms count as bonded within 1.22 times the sum of their covalent radii plus 0.1 Å, and hollows of different stacking aren't told apart.", "search": "The learned potential PET-MAD began 18 scans and 40 guesses with the bonds half made, and refined the lowest, which it also tried at 24 other places. Another learned potential climbed from 32 copies of the lowest tops. DFT tried 3 of the lowest paths, and a lower one may exist. Moves between sites and conformers are taken to be faster than the step. One calculator jumped between all these structures, which is the likely cause of any warning on its trajectory's energy.", "known_errors": ["Against 15 barriers of small molecules on Ru, Rh, Ir and NiAl, derived from measurements (three are those of functionals that match molecular beams, one of them RPBE), the mean absolute error was 0.41 eV (46% of the mean size) in rev-vdW-DF2, 0.50 (55%) in r²SCAN+rVV10, 0.35 (39%) in optB88-vdW and 0.16 (18%) in RPBE. On average rev-vdW-DF2 put the 7 from the gas 0.56 eV (77%) too low, the 5 splittings on the surface 0.29 eV (31%) too low and the 3 recombinations 0.28 eV (22%) too high. In rev-vdW-DF2, 29 differences between them of over 0.2 eV (0.87 on average) were 58% off, and 86% had the right sign. So rev-vdW-DF2 missed our pass mark (0.2 eV and 25%, with differences under 50% off and 85% right in sign). RPBE met it. Trends between faces are barely tested. No measured case had a halogen, a precursor or a large ligand, or was on Mo or a silicide.", "In all 26 whole reactions that were checked against tabulated enthalpies (of metal halides, carbonyls and RuO₄), all four methods put the way from the gaseous precursor to the film too far uphill, by a mean 1.6 to 1.9 eV a molecule (47% to 57% of the mean size). Their spread doesn't show this error, and how it's shared among the steps is unknown.", "A random 162 steps were searched again on PET-MAD alone, about three times as hard and from another seed. In rev-vdW-DF2 its top was over 0.1 eV lower (about 14% of a typical barrier) in 24, and that much higher in 11. Only 10 of the lower ones were converged saddles that lead to the products, and those were at most 0.5 eV lower.", "As a test of the program alone, VASP made r²SCAN+rVV10 single points on the same structures for 1099 steps of smaller fragments without spin. Its barriers differed from our DFT code's by a mean 0.004 eV (0.6% of their mean size), and by at most 0.03."], "outcome": "The top is a saddle that was converged on DFT's forces, with a negative curvature along its mode. DFT relaxations from its two sides gave the structures before and after it. Those could stop at 0.05 eV/Å, so either may be a shelf and no true minimum.", "top_above_the_reactants_eV": {"rev-vdW-DF2": 0.17, "r²SCAN+rVV10": 0.2, "optB88-vdW": 0.25, "RPBE": 0.34, "range": "0.17 eV, 71% of their mean size (0.08 eV without RPBE)"}, "top_above_the_free_molecule_eV": {"rev-vdW-DF2": -2.08, "r²SCAN+rVV10": -2.61, "optB88-vdW": -1.96, "RPBE": 1.74, "range": "4.35 eV, 207% of their mean size (0.65 eV without RPBE)", "signs": "differ, but only by RPBE's"}, "reaction_energy_eV": {"rev-vdW-DF2": -1.27, "r²SCAN+rVV10": -1.25, "optB88-vdW": -1.11, "RPBE": 0.01, "range": "1.28 eV, 141% of their mean size (0.16 eV without RPBE)", "signs": "too near zero to tell"}, "rates": {"about": "By transition-state theory, at kT/h over the highest in free energy of the top and the two sides, with no tunnelling, diffusion or count of equivalent paths. Where two fragments meet, a constant is per site, and is to be multiplied by both coverages. The adsorbate's atoms vibrate harmonically on a rigid slab, with imaginary modes and those under 50 cm⁻¹ raised to that, which understates the entropy of what is loosely bound.", "°C": [200, 300, 400], "forward": {"rev-vdW-DF2_zero_point_change_to_the_top_eV": -0.12, "rev-vdW-DF2_prefactor_over_the_top_at_300_°C_per_s": "2.9e+12", "log10_rate_constant_per_s": {"rev-vdW-DF2": [11.9, 12.0, 12.1], "r²SCAN+rVV10": [11.6, 11.8, 11.9], "optB88-vdW": [11.1, 11.4, 11.5], "RPBE": [10.1, 10.6, 10.9], "range": [1.8, 1.4, 1.2], "range_without_RPBE": [0.8, 0.6, 0.6]}}, "backward": {"rev-vdW-DF2_zero_point_change_to_the_top_eV": 0.06, "rev-vdW-DF2_prefactor_over_the_top_at_300_°C_per_s": "1.8e+14", "log10_rate_constant_per_s": {"rev-vdW-DF2": [-1.8, 1.0, 3.0], "r²SCAN+rVV10": [-1.9, 0.9, 2.9], "optB88-vdW": [-0.9, 1.8, 3.7], "RPBE": [10.1, 10.8, 11.4], "range": [12.0, 9.9, 8.5], "range_without_RPBE": [1.0, 0.9, 0.8]}}, "from_the_gas": {"about": "Of an ideal gas that is trapped at every collision, and then either leaves or takes this step, on 15 sites a nm².", "collisions_per_site_and_s_at_10_Pa": [4300.0, 3900.0, 3600.0], "log10_chance_per_collision": {"rev-vdW-DF2": [0.0, 0.0, 0.0], "r²SCAN+rVV10": [0.0, 0.0, 0.0], "optB88-vdW": [0.0, 0.0, 0.0], "RPBE": [-27.1, -24.1, -22.0], "range": [27.1, 24.1, 22.0], "range_without_RPBE": [0.0, 0.0, 0.0]}}}, "in_rev-vdW-DF2": {"apart": {"Co(acac)3*": "C to 1 Co (×5); O to 1 Al; O to 1 Co; O to 1 Al and 1 Co", "Co(CH3C(O)CHC(CH2)O)(acac)2*": "Co to 2 Al and 1 Co; C to 1 Al and 1 Co (×3); O to 1 Al and 1 Co (×2); C to 1 Co (×4); O to 1 Al (×2); O to 2 Al and 1 Co", "H*": "H to 2 Co"}, "along_the_path": {"before": {"eV_against_the_top_on_the_structures_mesh": -0.01, "parting_C2–H4_Å": 1.23, "bonded": "C to 1 Co (×4); H to 1 Co; C to 1 Al and 1 Co (×2); O to 1 Al (×2); O to 1 Co"}, "top": {"eV_against_the_top_on_the_structures_mesh": 0.0, "parting_C2–H4_Å": 1.35, "bonded": "C to 1 Co (×4); H to 1 Co; C to 1 Al and 1 Co (×2); O to 1 Al (×2); O to 1 Co"}, "after": {"eV_against_the_top_on_the_structures_mesh": -0.38, "parting_C2–H4_Å": 2.12, "bonded": "C to 1 Co (×4); H to 1 Al and 2 Co; C to 1 Al and 1 Co (×2); O to 1 Al (×2); O to 1 Co"}}, "at_the_top": {"bonds_to_the_slab_Å": {"C2–Co(s)": [2.14], "H4–Co(s)": [1.62], "C6–Co(s)": [2.1], "C6–Al(s)": [2.43], "O7–Al(s)": [1.89], "C8–Co(s)": [2.04], "C10–Co(s)": [2.05], "O15–Al(s)": [1.89], "C34–Co(s)": [2.24], "C34–Al(s)": [2.39], "O35–Co(s)": [1.93], "C36–Co(s)": [2.06]}, "own_bonds_Å": {"C2–H4": 1.35, "C2–C6": 1.46, "Co1–O7": 1.99, "C6–O7": 1.41, "C6–C8": 1.45, "C8–C10": 1.43, "C10–C11": 1.51, "Co1–O15": 1.9, "C10–O15": 1.41, "C16–C20": 1.5, "Co1–O21": 1.89, "C20–O21": 1.28, "C20–C22": 1.41, "C22–C24": 1.4, "C24–C25": 1.51, "Co1–O29": 1.9, "C24–O29": 1.28, "C30–C34": 1.54, "Co1–O35": 1.9, "C34–O35": 1.39, "C34–C36": 1.47, "C36–C38": 1.44, "C38–C39": 1.5, "Co1–O43": 1.91, "C38–O43": 1.27}, "bader_charge_e": -2.05, "bader_charges_e": {"Co1": 1.38, "C2": -0.1, "C6": 0.34, "O7": -1.19, "C8": -0.12, "C10": 0.36, "C11": 0.01, "O15": -1.21, "C16": 0.02, "C20": 0.76, "O21": -1.07, "C22": -0.06, "C24": 0.74, "C25": 0.02, "O29": -1.07, "C30": -0.01, "C34": 0.2, "O35": -1.02, "C36": -0.18, "C38": 0.79, "C39": 0.01, "O43": -1.06}, "work_function_eV": {"clean": 5.01, "with_it": 3.74}, "d_band_centre_of_the_bonded_atoms_when_clean_eV": -0.72, "largest_move_of_a_slab_atom_Å": 0.28, "wavenumbers_cm-1": "471i 36 45 57 63 77 87 95 99 101 123 129 139 166 171 180 198 200 210 222 227 246 253 259 271 274 285 300 332 348 350 356 374 382 393 427 430 439 444 451 472 476 503 516 521 543 583 584 613 629 633 652 665 676 721 725 759 799 820 828 891 899 913 934 937 969 978 987 1000 1001 1004 1007 1013 1015 1018 1048 1061 1078 1106 1176 1182 1192 1196 1228 1259 1268 1336 1339 1343 1345 1346 1356 1397 1399 1401 1402 1403 1414 1417 1418 1419 1422 1426 1438 1450 1463 1506 1544 1604 2886 2900 2927 2945 2946 2949 2951 2963 2968 2982 2985 2999 3004 3007 3009 3044 3046 3050 3051 3115", "structure_Å": "Co1 0.00 0.00 2.99; C2 -3.94 0.23 2.21; H3 -3.97 -0.74 2.73; H4 -4.81 -0.12 1.23; H5 -4.51 1.01 2.73; C6 -2.59 0.60 1.80; O7 -1.59 -0.39 1.86; C8 -2.17 1.99 1.87; H9 -2.89 2.67 2.33; C10 -0.81 2.44 1.83; C11 -0.43 3.65 2.66; H12 -0.25 3.30 3.69; H13 0.49 4.12 2.28; H14 -1.23 4.41 2.67; O15 0.22 1.48 1.82; C16 -1.23 -3.39 5.05; H17 -1.95 -3.57 5.86; H18 -0.25 -3.79 5.33; H19 -1.56 -3.92 4.15; C20 -1.10 -1.92 4.72; O21 -0.16 -1.64 3.91; C22 -1.99 -0.98 5.28; H23 -2.74 -1.34 5.98; C24 -1.90 0.39 5.03; C25 -2.78 1.36 5.79; H26 -3.35 1.98 5.08; H27 -3.48 0.84 6.46; H28 -2.15 2.04 6.38; O29 -1.11 0.95 4.19; C30 3.08 -2.01 2.62; H31 4.18 -2.00 2.59; H32 2.73 -3.01 2.31; H33 2.74 -1.84 3.66; C34 2.46 -0.87 1.80; O35 1.08 -1.00 1.78; C36 3.02 0.45 2.11; H37 4.12 0.47 2.18; C38 2.50 1.16 3.25; C39 3.23 2.36 3.77; H40 4.27 2.39 3.43; H41 2.73 3.26 3.39; H42 3.18 2.39 4.87; O43 1.48 0.77 3.91; Co(s) -3.80 0.42 0.08; Al(s) -1.43 -0.53 -0.01; Co(s) -1.60 2.28 -0.06; Al(s) 0.79 1.32 0.03; Al(s) 3.24 -2.07 -0.12; Co(s) 3.12 0.38 0.05; Co(s) 0.91 -1.23 -0.13"}}, "notes": ["Co(acac)3* is taken as it lands from the gas, with no full bond from its Co to the slab. A form with one may be much lower, and may be the one in which it lands on another face.", "Whatever has over nine atoms other than H is in a wider cell than the rest. Each energy is taken against its own cell's clean slab.", "In RPBE the reactant lies above the free molecule at this structure, so that method's rates here mean little."], "run_times": ["a search for a fragment's poses with the learned potential PET-MAD (155 atoms): 3,262 s on 16 vCPUs (AMD EPYC).", "a search for a step's saddles with the learned potential PET-MAD (155 atoms): 2,258 s on 16 vCPUs (AMD EPYC).", "rev-vdW-DF2 search for a saddle and its ends in our DFT code, with the learned potential PET-MAD choosing the steps (155 atoms): 1,242 s on 16 vCPUs (AMD EPYC).", "rev-vdW-DF2 relaxation of a slab in our DFT code (112 atoms): 90 s on 16 vCPUs (AMD EPYC).", "rev-vdW-DF2 single point on a slab in our DFT code, with a search for lower electronic states, 3 runs (112 to 155 atoms): 52 to 3,159 s each on 16 vCPUs (AMD EPYC, Intel Xeon).", "r²SCAN+rVV10 single point on a slab in our DFT code, with a search for lower electronic states, 2 runs (112 to 155 atoms): 224 to 241 s each on 16 vCPUs (AMD EPYC).", "optB88-vdW single point on a slab in our DFT code, with a search for lower electronic states, 2 runs (112 to 155 atoms): 51 to 63 s each on 16 vCPUs (AMD EPYC).", "RPBE single point on a slab in our DFT code, with a search for lower electronic states, 2 runs (112 to 155 atoms): 48 to 145 s each on 16 vCPUs (AMD EPYC, Intel Xeon).", "searches for saddles and their ends with a learned potential, and not DFT (155 atoms): 30 s on one shared H100.", "rev-vdW-DF2 force constants of an adsorbate by finite differences in our DFT code, 8 runs (155 atoms): 792 to 2,537 s each on 16 vCPUs (AMD EPYC, Intel Xeon)."]}